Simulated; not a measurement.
{"formula": "ZrTi2Ru", "space_group": "Immm", "property": "Bader charges", "method": {"name": "r²SCAN, with Bader's analysis of the density", "program": "our DFT code", "known_error": "In our tests on over 100 crystals, our DFT code's and VASP's mean charges of an element differed by 0.01 e in the median, and by about 0.3 e at most, in perchlorates, where our DFT code's match a calculation with all the electrons."}, "notes": ["A Bader charge is not an oxidation state: in a salt it's usually smaller, and in an alloy it also counts how the atoms share the space.", "Our own script averages the atoms' charges, and gives any maximum of the density on a bond between two like atoms of a non-metal or metalloid to those atoms.", "Electrons between the atoms, as in an electride, count as an atom's unless the density has a maximum there."], "structure": {"cell": {"a": 3.163, "b": 4.644, "c": 9.387}, "sites": [["Zr", "2a", 0, 0, 0], ["Ti", "4j", 0.5, 0, 0.2758], ["Ru", "2c", 0.5, 0.5, 0]], "relaxed_in": "r²SCAN", "starting_structure": "a calculated one from the Alexandria database"}, "values": {"mean_charges_e": {"Zr": 0.92, "Ti": 0.66, "Ru": -2.24}, "mean_basin_volumes_Å3": {"Zr": 16.4, "Ti": 13.8, "Ru": 24.9}}, "ground_state": {"method": "r²SCAN", "program": "our DFT code", "energy_above_hull_meV_per_atom": 49, "magnetic_order": "none"}, "run_times": {"this_property": ["Our DFT code, r²SCAN single point with Bader charges (4 atoms, 3,000 k-points): 25 s on 4 vCPUs (AMD EPYC)."]}}